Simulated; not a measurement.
{"formula": "CrP4", "space_group": "C2/c", "property": "relaxed structure and ground state", "method": {"name": "optB86b-vdW", "program": "VASP 6.6.1", "in_general": "The crystal is relaxed with density functional theory in VASP, a plane-wave PAW code, using optB86b-vdW, a nonlocal van der Waals functional, with spin. DFT starts from a learned potential's guess (PET-MAD or PET-OMat) where that lies near the starting structure, and from the starting structure too where the guess goes far. A few collinear magnetic orders are tried wherever a moment survives, and the relaxation keeps the starting symmetry unless such an order lowers it. All this is at 0 K, for perfectly ordered crystals, without zero-point energy, spin–orbit coupling or a Hubbard U. VASP gives the energies, forces and stresses, and our own optimiser moves the atoms and the cell, with the stress corrected for the finite cutoff."}, "values": {"volume_Å3_per_atom": 14.87, "density_g_per_cm3": 3.93, "formation_energy_eV_per_atom": -0.327, "band_gap_eV": 0.0, "magnetic_order": "none"}, "structure": {"cell": {"a": 5.193, "b": 10.726, "c": 5.693, "beta": 110.31}, "sites": [["Cr", "4e", 0, 0.0595, 0.25], ["P", "8f", 0.2269, 0.2824, 0.8086], ["P", "8f", 0.228, 0.4106, 0.3243]], "relaxed_in": "optB86b-vdW", "starting_structure": "a calculated one from the Materials Project", "before_relaxation": {"space_group": "C2/c", "cell": {"a": 5.174, "b": 10.696, "c": 5.725, "beta": 110.62}, "sites": [["Cr", "4e", 0, 0.061, 0.25], ["P", "8f", 0.2263, 0.2801, 0.8097], ["P", "8f", 0.2274, 0.4114, 0.3226]]}}, "notes_on_the_results": {"notes": ["Relaxed CrP₄: space group C2/c, 10 atoms in the primitive cell, 14.87 Å³ per atom, 3.93 g/cm³", "Neighbours: Cr has 6 P (2 at 2.27, 2 at 2.31 and 2 at 2.37 Å) [CrP₆ octahedron, angles 83 to 96°]. P1 has 3 P (1 at 2.21, 1 at 2.22 and 1 at 2.24 Å) and 1 Cr at 2.31 Å. P2 has 2 P at 2.22 and 2.24 Å and 2 Cr at 2.27 and 2.37 Å. The shortest Cr–Cr distance is 3.12 Å.", "Formation energy: −0.327 eV per atom, from antiferromagnetic bcc Cr (space group Im-3m) and black P (space group Cmce; measured enthalpies usually start from red P or else from white P, which lies higher).", "Magnetism: no moments. No lower state came from starting with parallel or opposed spins.", "Band gap (optB86b-vdW): none, as the valence and conduction bands overlap, by at least 0.19 eV. The density of states at the Fermi level, averaged over about 0.1 eV, is 0.14 per eV per atom."]}, "run_times": {"this_calculation": ["VASP, optB86b-vdW single point, 13 runs (10 atoms): from 43 s (36 k-points, spin-polarised, light settings) to 3.4 min (360 k-points) on 16 vCPUs, summing to 25 min.", "VASP, optB86b-vdW single point, 10 runs (20 atoms, spin-polarised, light settings): from 2.5 min (90 k-points) to 5.8 min (96 k-points) on 32 vCPUs, summing to 38 min.", "The learned potential PET-OMat, finite-difference Hessian to precondition DFT's relaxation, 3 runs (10 atoms): 8 to 11 s each on 4 vCPUs (AMD EPYC), summing to 29 s.", "VASP, optB86b-vdW relaxation, 3 runs (10 atoms): from 4.8 min (180 k-points, 6 steps) to 17 min (120 k-points, spin-polarised, 8 steps) on 16 vCPUs, summing to 38 min.", "VASP, optB86b-vdW single point with band energies (10 atoms, 320 k-points, bands at 1,126 k-points): 8.7 min on 16 vCPUs (AMD EPYC).", "Together these used 40 vCPU-hours."]}}